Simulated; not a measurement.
{"formula": "SrPtCuGe2", "space_group": "I-4m2", "property": "electric field gradients and quadrupole couplings", "method": {"name": "r²SCAN", "program": "dft", "known_error": "These runs use's own PAW data, which differ from the ground state's."}, "notes": ["The gradients are for atoms at rest. Vzz is the tensor's principal value of largest size. A coupling is the size of eQVzz/h, for the isotope's tabulated quadrupole moment Q (Stone, IAEA, INDC(NDS)-0833, 2021).", "Spin–orbit coupling is left out, which can move the gradients at and beside Pt. In our tests it moved some heavy elements' by next to nothing, and Bi's in Bi₂Se₃ by over half.", "We haven't compared a gradient at Pt with measurement, so the known error doesn't cover it."], "caution": "Some of these results are doubtful; see the notes after them.", "structure": {"cell": {"a": 4.322, "c": 10.316}, "sites": [["Sr", "2a", 0, 0, 0], ["Pt", "2c", 0, 0.5, 0.25], ["Cu", "2d", 0, 0.5, 0.75], ["Ge", "4e", 0, 0, 0.3714]], "relaxed_in": "r²SCAN", "starting_structure": "a calculated one from the Alexandria database"}, "values": {"sites": {"Sr": {"Vzz_1e21_V_per_m2": -1.56, "asymmetry": 0.0, "isotope": "87Sr", "quadrupole_coupling_size_MHz": 11.5, "highest_NQR_line_MHz": 1.92}, "Pt": {"Vzz_1e21_V_per_m2": 1.56, "asymmetry": 0.0, "Vzz_axis": "along c"}, "Cu": {"Vzz_1e21_V_per_m2": 0.84, "asymmetry": 0.0, "isotope": "63Cu", "quadrupole_coupling_size_MHz": 4.48, "highest_NQR_line_MHz": 2.24}, "Ge": {"Vzz_1e21_V_per_m2": 7.09, "asymmetry": 0.14, "isotope": "73Ge", "quadrupole_coupling_size_MHz": 33.6, "highest_NQR_line_MHz": 5.59}}}, "ground_state": {"method": "r²SCAN", "program": "dft", "energy_above_hull_meV_per_atom": 33, "magnetic_order": "none"}, "notes_on_the_results": {"notes": ["At Pt, a coarser mesh of k-points changes the gradient by 5%.", "By Löwdin's projections in the DFT code, Pt's d orbitals hold 9.03 electrons, and dxy + dx²−y² − (dxz + dyz)/2 − dz² is 0.00, with z along the axis of Vzz. These counts move charge from anions to cations, so they compare only between sites with like neighbours, and to about 0.03 electron. A positive imbalance makes Vzz more positive, but uneven p orbitals, which aren't counted, often outweigh it.", "The gradient at Pt is what is left of large parts that cancel.", "At Sr, Cu and Ge, a coarser mesh of k-points may change the gradient by up to a quarter, or by 0.04 × 10²¹ V/m² where it is small."]}, "run_times": {"this_property": ["r²SCAN single point with electric field gradients (5 atoms, 4,096 k-points): 62 s on 4 vCPUs (Intel Xeon).", "r²SCAN single point with electric field gradients on a coarser k-mesh as a check (5 atoms, 2,025 k-points): 13 s on 4 vCPUs (Intel Xeon).", "r²SCAN single point (5 atoms, 864 k-points): 15 s on 4 vCPUs (AMD EPYC).", "Together these used 6.0 vCPU-minutes."]}}